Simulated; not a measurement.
{"formula": "AgGaS2", "space_group": "I-42d", "property": "piezoelectric response", "method": {"name": "r²SCAN, from the Berry phases and stresses of strained cells, the Born charges and the vibrations at Γ, at 0 K", "program": "dft", "known_error": "In our tests of r²SCAN on three crystals like wurtzite, d₃₃ was 2 to 20% from the measured one, and a soft crystal's coefficients, or those whose electrons' and atoms' parts largely cancel, can be much further off."}, "notes": ["The coefficients are the independent ones of one domain, in Voigt's notation, with x along a and y in the plane of a and b. e is for a held strain, and d for a free crystal.", "The remaining notes are on the crystal's structure and ground state.", "r²SCAN puts Cu's and Ag's filled d levels too high, so such a compound's gap is typically 0.6 to 1.1 eV too narrow, and can close."], "structure": {"cell": {"a": 5.756, "c": 10.392}, "sites": [["Ag", "4a", 0, 0, 0], ["Ga", "4b", 0, 0, 0.5], ["S", "8d", 0.2893, 0.25, 0.125]], "relaxed_in": "r²SCAN", "starting_structure": "a calculated one from the Materials Project"}, "values": {"largest_longitudinal_e_C_per_m2": 0.29, "largest_longitudinal_d_pC_per_N": 5.9, "largest_shear_d_pC_per_N": 13.5, "size_of_hydrostatic_d_pC_per_N": 0.0, "largest_longitudinal_g_mV_m_per_N": 71.3, "largest_thickness_coupling_k2_percent": 1.0, "largest_shear_thickness_coupling_k2_percent": 5.1, "largest_clamped_film_e31f_C_per_m2": 0.35, "largest_harvesting_figure_GPa": 1.5, "e_C_per_m2": {"e14": 0.32, "e36": 0.12}, "d_pC_per_N": {"d14": 13.5, "d36": 3.8}, "elastic_constants_GPa": {"C11": 90.4, "C12": 60.7, "C13": 59.7, "C33": 79.4, "C44": 23.6, "C66": 32.9}}, "measured": ["Measured: C11 87.9 GPa (chalcopyrite, Brillouin scattering).", "Measured: C12 56 GPa (average of published measurements).", "Measured: C12 58.4 GPa (chalcopyrite, Brillouin scattering).", "Measured: C12 58.4 GPa (tetragonal, single crystal, 298 K).", "Measured: C13 59.2 GPa (chalcopyrite, Brillouin scattering).", "Measured: C13 59.2 GPa (tetragonal, single crystal, 298 K).", "Measured: C33 75.8 GPa (tetragonal, single crystal, 298 K).", "Measured: C33 75.8 GPa (chalcopyrite, Brillouin scattering).", "Measured: C44 24.1 GPa (tetragonal, single crystal, 298 K).", "Measured: C66 30.8 GPa (chalcopyrite, Brillouin scattering).", "Measured: C66 30.8 GPa (tetragonal, single crystal, 298 K).", "Measured: C66 31.4 GPa (average of published measurements)."], "ground_state": {"method": "r²SCAN", "program": "dft", "energy_above_hull_meV_per_atom": 0, "magnetic_order": "none"}, "notes_on_the_results": {"notes": ["The longitudinal e is largest in size along (x, y, z) = (0.58, 0.58, 0.58), at +0.29 C/m². Of that, −0.68 comes from the electrons with the atoms held, and +0.97 from the atoms' shifts.", "A plate's most nearly longitudinal thickness vibration has a coupling k² of up to 1.0%, with the plate's normal along (x, y, z) = (0.56, 0.56, 0.60). Along it, the static permittivity with the cell held is 9.0, and the stiffness against stretching is 104 GPa. A shear thickness vibration's k² is up to 5.1%, with the normal along the lattice's [110].", "In a film that its substrate holds in the plane, the transverse coefficient e₃₁,f, which is the charge on its faces for a stretch in the plane, is up to 0.35 C/m² in size, with the film's normal along (x, y, z) = (0.56, 0.56, 0.62). The harvesting figure e₃₁,f²/ε is up to 1.5 GPa, with the normal along (x, y, z) = (0.56, 0.56, 0.62), where the film's relative permittivity is 9.1.", "In size, the largest longitudinal d is 5.9 pC/N, along (x, y, z) = (0.58, 0.58, 0.58). The largest voltage coefficient g of a plate with electrodes on its faces, which is d over the free crystal's permittivity, both along its normal, is 71.3 mV m/N, along (x, y, z) = (0.58, 0.58, 0.58). The largest shear coefficient of any cut is 13.5 pC/N in size, with the field along a, and the shear in the plane normal to the field. The crystal isn't polar, so an equal pressure on all sides gives no polarisation.", "The remaining notes are on the crystal's structure and ground state.", "The crystal's relaxation began in space group Cc with 8 atoms in the primitive cell, and ended within 0.03 Å of the higher symmetry of space group I-42d."]}, "run_times": {"this_property": ["r²SCAN DFPT Γ-point phonons, permittivity and Born charges with their ground state (8 atoms, 100 k-points, 8×8×8 k-mesh for the field's response in a reduced basis): 4.9 min on 16 vCPUs (AMD EPYC).", "r²SCAN single point with Berry-phase polarisation, 9 runs (8 atoms, 180 k-points): 24 to 39 s each on 4 vCPUs (AMD EPYC), summing to 4.7 min.", "Together these used 98 vCPU-minutes."]}}